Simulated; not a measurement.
{"material": "amorphous In₀.₇Ti₀.₃O₁.₆₅ on GaN", "family": "amorphous insulators on GaN and silicon carbide", "design": {"channel": "GaN", "host": "In", "guest": "Ti", "share": 0.3, "nitrogen": 0}, "what": "one cell of amorphous In₀.₇Ti₀.₃O₁.₆₅", "formula": "In30Ti13O71", "method": "Quenched from the melt with the learned potential PET-MAD, which also gave the vibrations, and relaxed with its cell in r²SCAN (our DFT code). The gap with vibrations is from one snapshot, so its difference from the gap at rest is noisy. A gap is at Γ. It passes over one filled level for every 20 anions, and up to as many empty ones that are spread over fewer than ten atoms. The optical permittivity is from r²SCAN in VASP.", "check_against_measurements": {"summary": "Barriers for holes were compared with 18 photoemission values from three groups, mostly of simple oxides on GaN. A change of insulator within one group's values was 0.63 eV off, against 1.03 eV for predicting no change, but among the metal oxides alone it was hardly better than predicting no change. Barriers for electrons failed the same check (1.6 eV off, no better than no change), and oxynitrides, the interface's own dipole and the other properties are unchecked.", "properties": {"barrier for holes": {"bar": "missed, with an error in a change of 0.63 eV, where 0.5 was allowed and predicting no change gives 1.03", "least_change_taken_as_resolved": "0.65 eV"}}, "failed": {"barrier for electrons": "an error in a change of 1.63 eV, against a bar of 0.50 and 1.60 for predicting no change"}}, "known_limit": "Against 12 measured cases on GaN and SiC, ten of this method's conduction edges were within about 0.8 eV, as often high as low. MgO's was about 3 eV too low, and that of an oxide of Al and Ti 1.5 eV too high. So a change in the barrier for electrons between insulators was no better than predicting none.", "caveats": ["By our own rule, a cell is partly crystallised if its cations' strongest Bragg peak is over half a perfect crystal's. Glassy ones have 0.15 to 0.4 of it, and some lie between.", "The hybrid's gaps of these glasses can miss those of real films by about 2 eV either way. Silica's is 9.9 eV against a measured 8.9 (Afanas'ev and Stesmans, 2000), and MgO's barriers on GaN are 2.3 eV for holes and 0.1 for electrons, against a measured 1.2 and 2.8 (Supardan and colleagues, 2019)."], "quench_ps": 14.1, "partly_crystallised": false, "density_g_cm3": 5.519, "optical_permittivity_zz": 4.215, "gap_ev": {"r2scan": 2.37, "hse06": 3.381, "dielectric_dependent_pbe0": 3.997, "dielectric_dependent_pbe0_with_vibrations": 3.794}, "cations": {"In": {"anions_around": 5.5, "median_bond_angstrom": 2.149}, "Ti": {"anions_around": 4.923, "median_bond_angstrom": 1.877}}, "largest_force_left_ev_angstrom": 0.066, "structure_from_learned_potential": {"lattice_angstrom": [[11.614, 0.0, 0.0], [0.0, 11.614, 0.0], [0.0, 0.0, 11.614]], "sites_fractional": [["O", 0.3971, 0.1927, 0.6155], ["O", 0.7881, 0.4141, 0.2316], ["O", 0.3065, 0.2018, 0.1779], ["O", 0.8131, 0.2213, 0.093], ["In", 0.1805, 0.3312, 0.8216], ["In", 0.8916, 0.9005, 0.6019], ["In", 0.5868, 0.5617, 0.5539], ["In", 0.8125, 0.2155, 0.2719], ["O", 0.5573, 0.3838, 0.4684], ["O", 0.1492, 0.6407, 0.5844], ["O", 0.4709, 0.8933, 0.9788], ["In", 0.9591, 0.1858, 0.9931], ["O", 0.4222, 0.5548, 0.6158], ["O", 0.5844, 0.7049, 0.7929], ["O", 0.9321, 0.2679, 0.6174], ["Ti", 0.232, 0.1616, 0.0517], ["In", 0.0441, 0.5558, 0.1953], ["O", 0.9663, 0.6853, 0.803], ["O", 0.2025, 0.8279, 0.4665], ["In", 0.1109, 0.8851, 0.0691], ["O", 0.3879, 0.622, 0.3743], ["In", 0.9804, 0.5389, 0.9112], ["O", 0.1344, 0.6605, 0.31], ["In", 0.3298, 0.4767, 0.2917], ["O", 0.0943, 0.1811, 0.8765], ["O", 0.4904, 0.9512, 0.7235], ["In", 0.544, 0.6636, 0.2828], ["O", 0.7688, 0.2747, 0.8033], ["O", 0.5278, 0.4707, 0.2544], ["O", 0.8859, 0.0707, 0.7889], ["O", 0.9243, 0.492, 0.5092], ["O", 0.9827, 0.9951, 0.9786], ["O", 0.9007, 0.6391, 0.274], ["In", 0.1417, 0.2594, 0.2847], ["O", 0.264, 0.7843, 0.1213], ["O", 0.8487, 0.0619, 0.5493], ["O", 0.2495, 0.0051, 0.0475], ["O", 0.7652, 0.7738, 0.9658], ["O", 0.1075, 0.9167, 0.296], ["In", 0.5503, 0.2872, 0.6204], ["Ti", 0.2214, 0.9799, 0.3956], ["In", 0.5371, 0.4799, 0.0749], ["O", 0.6704, 0.5765, 0.3903], ["Ti", 0.8425, 0.7183, 0.1367], ["O", 0.6187, 0.262, 0.2507], ["O", 0.4918, 0.7693, 0.5212], ["O", 0.3452, 0.9909, 0.3025], ["O", 0.3406, 0.3113, 0.3682], ["In", 0.6664, 0.9563, 0.1931], ["O", 0.1016, 0.3573, 0.4666], ["Ti", 0.6475, 0.3961, 0.3409], ["In", 0.8169, 0.9427, 0.9089], ["Ti", 0.7012, 0.0666, 0.4772], ["O", 0.6764, 0.1629, 0.6127], ["O", 0.9721, 0.7899, 0.1136], ["O", 0.4884, 0.3024, 0.0448], ["O", 0.1234, 0.5934, 0.0286], ["In", 0.4521, 0.1823, 0.2899], ["In", 0.4841, 0.9207, 0.4229], ["O", 0.69, 0.3861, 0.0058], ["Ti", 0.3794, 0.0413, 0.6624], ["In", 0.7843, 0.6833, 0.7815], ["O", 0.9702, 0.2498, 0.3361], ["In", 0.8354, 0.636, 0.4453], ["O", 0.2321, 0.3665, 0.657], ["O", 0.5334, 0.4824, 0.8903], ["O", 0.058, 0.4525, 0.7809], ["Ti", 0.6845, 0.4079, 0.8265], ["O", 0.6664, 0.9201, 0.5082], ["O", 0.3036, 0.2344, 0.9263], ["O", 0.2666, 0.022, 0.7672], ["In", 0.4135, 0.5879, 0.7881], ["In", 0.3226, 0.6914, 0.5356], ["O", 0.0909, 0.1857, 0.1201], ["O", 0.3388, 0.9787, 0.5265], ["In", 0.0919, 0.4771, 0.6059], ["O", 0.1631, 0.4289, 0.2325], ["O", 0.5296, 0.273, 0.8026], ["O", 0.3071, 0.7455, 0.7212], ["O", 0.6392, 0.439, 0.6784], ["In", 0.0844, 0.012, 0.8157], ["In", 0.6294, 0.1905, 0.0618], ["Ti", 0.8251, 0.1773, 0.6886], ["In", 0.6048, 0.8268, 0.6555], ["In", 0.2569, 0.265, 0.5206], ["In", 0.3922, 0.9253, 0.1383], ["O", 0.3175, 0.4498, 0.8667], ["O", 0.5406, 0.0944, 0.4244], ["O", 0.7953, 0.5167, 0.8433], ["Ti", 0.0797, 0.7804, 0.3803], ["In", 0.12, 0.7473, 0.7314], ["O", 0.7524, 0.0551, 0.3205], ["O", 0.7742, 0.3091, 0.4293], ["In", 0.5796, 0.7526, 0.9671], ["O", 0.1811, 0.1301, 0.4201], ["O", 0.3605, 0.5426, 0.1221], ["O", 0.1604, 0.848, 0.8904], ["O", 0.9614, 0.3712, 0.007], ["O", 0.5191, 0.8445, 0.2587], ["In", 0.3417, 0.8681, 0.854], ["Ti", 0.2737, 0.6456, 0.0467], ["O", 0.706, 0.0245, 0.0254], ["O", 0.8796, 0.5655, 0.0675], ["O", 0.9404, 0.7828, 0.4739], ["Ti", 0.4302, 0.3349, 0.8998], ["O", 0.7461, 0.8038, 0.2199], ["O", 0.5986, 0.6457, 0.1076], ["Ti", 0.8238, 0.4098, 0.0811], ["Ti", 0.9315, 0.3347, 0.4751], ["O", 0.5218, 0.0675, 0.1601], ["O", 0.3758, 0.6881, 0.9339], ["O", 0.7285, 0.6746, 0.5999], ["O", 0.051, 0.9057, 0.6769], ["O", 0.7739, 0.8644, 0.7381]]}, "structure_after_r2scan": {"lattice_angstrom": [[11.475, 0.114, 0.206], [0.114, 11.697, 0.077], [0.206, 0.077, 11.667]], "sites_fractional": [["O", 0.3964, 0.1975, 0.6149], ["O", 0.7898, 0.4106, 0.229], ["O", 0.3027, 0.1991, 0.189], ["O", 0.8177, 0.2234, 0.0915], ["In", 0.1764, 0.3407, 0.8162], ["In", 0.8897, 0.9093, 0.6023], ["In", 0.5995, 0.5497, 0.5545], ["In", 0.8212, 0.2082, 0.2695], ["O", 0.5598, 0.3845, 0.4703], ["O", 0.1435, 0.6527, 0.5699], ["O", 0.4629, 0.8949, 0.9793], ["In", 0.9624, 0.1946, 0.9814], ["O", 0.4331, 0.5507, 0.6218], ["O", 0.5844, 0.7023, 0.7971], ["O", 0.9254, 0.2746, 0.6144], ["Ti", 0.2346, 0.1623, 0.0609], ["In", 0.0516, 0.5601, 0.2086], ["O", 0.9639, 0.6983, 0.8107], ["O", 0.2456, 0.8204, 0.4626], ["In", 0.1048, 0.8845, 0.0483], ["O", 0.3978, 0.6174, 0.3762], ["In", 0.9834, 0.5493, 0.9149], ["O", 0.1294, 0.6638, 0.3242], ["In", 0.3398, 0.4759, 0.295], ["O", 0.0711, 0.1963, 0.8359], ["O", 0.4863, 0.9412, 0.7245], ["In", 0.5551, 0.6653, 0.2805], ["O", 0.7701, 0.2629, 0.8086], ["O", 0.5337, 0.4676, 0.2503], ["O", 0.8828, 0.0546, 0.7647], ["O", 0.9201, 0.4955, 0.5037], ["O", 0.9829, 0.0044, 0.9625], ["O", 0.8955, 0.6327, 0.264], ["In", 0.1483, 0.263, 0.2887], ["O", 0.2527, 0.7857, 0.121], ["O", 0.8569, 0.0712, 0.535], ["O", 0.2409, 0.0056, 0.0536], ["O", 0.7619, 0.7789, 0.9719], ["O", 0.0857, 0.9157, 0.361], ["In", 0.5496, 0.2874, 0.6229], ["Ti", 0.2127, 0.9819, 0.4151], ["In", 0.5355, 0.4786, 0.0714], ["O", 0.6749, 0.5738, 0.3878], ["Ti", 0.8373, 0.7197, 0.1311], ["O", 0.6207, 0.2556, 0.2543], ["O", 0.5008, 0.7715, 0.5183], ["O", 0.3315, 0.9914, 0.3064], ["O", 0.3472, 0.311, 0.3709], ["In", 0.6648, 0.9515, 0.1954], ["O", 0.0996, 0.3615, 0.4638], ["Ti", 0.65, 0.3904, 0.3372], ["In", 0.817, 0.9415, 0.9049], ["Ti", 0.706, 0.0591, 0.4745], ["O", 0.6738, 0.1565, 0.6111], ["O", 0.9605, 0.8038, 0.1084], ["O", 0.4861, 0.298, 0.0459], ["O", 0.1186, 0.5988, 0.0362], ["In", 0.4523, 0.1751, 0.2961], ["In", 0.4641, 0.9148, 0.4212], ["O", 0.692, 0.3848, 0.0054], ["Ti", 0.383, 0.048, 0.6675], ["In", 0.7843, 0.6805, 0.7783], ["O", 0.9742, 0.2553, 0.3315], ["In", 0.8351, 0.6432, 0.4382], ["O", 0.2299, 0.3788, 0.6495], ["O", 0.5346, 0.4719, 0.8877], ["O", 0.0663, 0.4778, 0.7766], ["Ti", 0.6936, 0.4029, 0.8275], ["O", 0.6928, 0.9144, 0.5165], ["O", 0.2884, 0.2389, 0.9298], ["O", 0.2681, 0.0309, 0.7736], ["In", 0.4174, 0.5848, 0.7932], ["In", 0.338, 0.683, 0.5397], ["O", 0.0887, 0.1941, 0.1102], ["O", 0.3306, 0.9912, 0.5396], ["In", 0.0855, 0.4857, 0.5976], ["O", 0.1717, 0.4321, 0.2368], ["O", 0.5184, 0.2611, 0.8025], ["O", 0.3065, 0.7354, 0.721], ["O", 0.6479, 0.4268, 0.68], ["In", 0.082, 0.021, 0.7967], ["In", 0.6331, 0.1893, 0.0668], ["Ti", 0.8222, 0.1749, 0.6802], ["In", 0.6075, 0.8208, 0.6524], ["In", 0.2547, 0.2666, 0.5227], ["In", 0.3831, 0.9241, 0.1423], ["O", 0.3155, 0.4486, 0.8666], ["O", 0.5407, 0.0763, 0.4251], ["O", 0.8008, 0.5128, 0.8362], ["Ti", 0.0983, 0.7662, 0.4273], ["In", 0.1193, 0.7496, 0.7289], ["O", 0.7563, 0.0493, 0.3148], ["O", 0.7753, 0.3059, 0.4251], ["In", 0.5772, 0.7568, 0.9686], ["O", 0.18, 0.1371, 0.4287], ["O", 0.3593, 0.5443, 0.1235], ["O", 0.1609, 0.851, 0.8787], ["O", 0.9657, 0.3791, 0.0012], ["O", 0.5092, 0.8425, 0.2563], ["In", 0.3455, 0.8649, 0.8467], ["Ti", 0.2713, 0.6481, 0.05], ["O", 0.7093, 0.0236, 0.0283], ["O", 0.8634, 0.5717, 0.0582], ["O", 0.9411, 0.7723, 0.4937], ["Ti", 0.4259, 0.33, 0.9034], ["O", 0.7319, 0.7899, 0.2285], ["O", 0.5943, 0.643, 0.1024], ["Ti", 0.8251, 0.4148, 0.0787], ["Ti", 0.9293, 0.3389, 0.4711], ["O", 0.5192, 0.0652, 0.1628], ["O", 0.3747, 0.689, 0.9348], ["O", 0.7276, 0.6686, 0.6011], ["O", 0.0604, 0.9086, 0.6606], ["O", 0.7716, 0.8595, 0.7402]]}, "run_times": ["r²SCAN and HSE06 on the channel's crystal in our DFT code (4 atoms): 11 s on 16 vCPUs (Intel Xeon).", "melt, quench and vibrations of the glass with PET-MAD, 6 runs (114 atoms): 1,608 to 2,922 s each on 4 vCPUs (AMD EPYC, Intel Xeon).", "r²SCAN relaxation of the glass in our DFT code, 6 runs (114 atoms): 262 to 987 s each on 16 vCPUs (AMD EPYC, Intel Xeon).", "levels of the glass in our DFT code, once with HSE06 and twice with dielectric-dependent PBE0, 6 runs (114 atoms): 445 to 1,328 s each on 16 vCPUs (AMD EPYC, Intel Xeon).", "melt and quench of the insulator on the channel with PET-MAD, 10 runs (291 atoms): 790 to 1,537 s each on 16 vCPUs (AMD EPYC, Intel Xeon).", "r²SCAN relaxation of the stack in our DFT code, 10 runs (381 atoms): 541 to 957 s each on 16 vCPUs (AMD EPYC, Intel Xeon)."]}